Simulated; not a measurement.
{"subject": "Diffusion of one Mg adatom on Ir(110)", "series": ["Adatoms on Ir(110), in which the adatom changes", "Mg adatoms on metals' fcc (110) faces, in which the substrate's metal changes"], "substrate": "The cell has Ir₈₄ and one adatom, in 10.83 × 11.49 Å at 90°, and is 23.6 Å high. It was cut from the fcc crystal (a = 3.830 Å in PBEsol), with close-packed rows along x, and its lowest 36 atoms are held. The clean slab was relaxed in each semilocal method, also from one random shake, which found nothing lower by over 0.02 eV. No other reconstruction was tried, whatever the real face does.", "method": {"PBEsol": "Plane-wave PAW in the DFT code, with a cutoff of 420 eV (the middle of a smooth one), 3 × 3 k-points centred on Γ, Gaussian smearing of 0.15 eV extrapolated to zero, and a dipole correction. Sites and saddles were run without spin, unless a test of each found a lower magnetic state. Each site and saddle is converged to 0.03 eV/Å on DFT's own forces, and each saddle's DFT curvature along its path is negative or nearly zero, unless a doubt says otherwise. Forces had an SCF tolerance of 1e-6 eV an atom, which is looser than the default. Each energy had the default, and the program's search for lower electronic states. In a magnetic slab that search keeps the order of the slab's moments.", "r²SCAN+rVV10": "Converged in the same way at its own lattice constant (+0.1%), with a cutoff of 570 eV. Its points began at PBEsol's, and it had no search of its own for other sites or paths.", "RPBE": "Converged in the same way at its own lattice constant (+1.5%), with a cutoff of 420 eV. Its points began at PBEsol's, and it had no search of its own for other sites or paths.", "search": "The learned potential PET-MAD-S v1.6.0 and then PET-OMAD-S v1.0.0, corrected to this case's 22 PBEsol points, proposed the structures. From 9 unlike places it found 1 site and traced 2 paths between sites, and 2 exchanges with one surface atom, of which DFT followed the lowest if it came within about 0.6 eV of the hops. Every energy here is DFT's, but which sites a saddle joins, and the stability of each point in other directions, rest on that corrected potential.", "left_out": "The energies have no zero-point or thermal part, and no spin–orbit coupling. The cell is neutral, and the surface has no defects but those named."}, "known_errors": ["Against 87 measured barriers on flat faces, mostly of metals, r²SCAN+rVV10's median error is 26% (0.08 eV), more often too high than too low, which misses our mark of 20%. Between cases that share an adatom or a substrate and differ by over 0.1 eV, it has the right order in 169 of 186 pairs, with a mean error of 47% of the mean difference. The measurements have errors too, and those of different laboratories sometimes differ severalfold. On the 67 that all three have, the median errors are 25% in r²SCAN+rVV10, 26% in PBEsol and 19% in RPBE.", "Against 26 measured adsorption energies of metal atoms, nearly all on metals, r²SCAN+rVV10's median error is 26% (0.53 eV; always guessing the measured median gives 15%), and it binds too strongly in 21. That misses our mark of 10%.", "A harder search from other starts, begun on another potential, was made for 24 random cases of this sort. It changed none of 31 barriers by over 0.03 eV, and 2 more had a value in only one of the searches. Rearranged structures are only met by chance, and it met one over 0.1 eV below the usual search's lowest in 1 of those cases. In one its lowest site was 1.6 eV (20%) higher.", "In 15 random cases on flat metals, two more layers with a finer k-mesh and more vacuum changed barriers by a mean of 0.01 eV (2% of their mean size) and at most 0.03 eV, and adsorption energies by a mean of 0.04 eV (1% or less of their mean size) and at most 0.14 eV. In 1 case the larger cell gave no barrier. In one more the two cells' lowest sites were unlike structures, 2.8 eV apart.", "In 11 random cases on flat metals, a wider cell changed barriers by a mean of 0.01 eV (3% of their mean size) and at most 0.07 eV, and adsorption energies by a mean of 0.04 eV (1% of their mean size) and at most 0.11 eV. In one more the two cells' lowest sites were unlike structures, 1.1 eV apart."], "meanings": "An adsorption energy is from the clean slab and the free atom, and is negative where the atom binds. A barrier for hopping is the highest saddle on the lowest route that was found from the adatom's lowest site to a copy of it, less that site's energy. A structure counts as rearranged, and not as a site, if an atom of the slab has left its place, or if the adatom lies over 2 Å below where it would touch the slab from above (by covalent radii). In an exchange the adatom takes a surface atom's place, and that atom becomes the adatom. Its barrier also counts from the lowest site.", "doubts": ["Some of these results are doubtful; see the notes after them."], "energies_eV": {"barrier for hopping, in the easiest direction": {"PBEsol": 0.288, "r²SCAN+rVV10": 0.279, "RPBE": 0.268}, "barrier for hopping, in any other direction": {"PBEsol": 1.164, "r²SCAN+rVV10": 1.173, "RPBE": 1.053}, "barrier for exchange with a surface atom": {"PBEsol": 1.277, "r²SCAN+rVV10": 1.158, "RPBE": 1.037}, "adsorption energy": {"PBEsol": -3.468, "r²SCAN+rVV10": -3.606, "RPBE": -2.797}}, "agreement_between_methods": ["The barrier for hopping spans 0.020 eV among these 3 methods, or 7% of their mean size.", "The adsorption energy spans 0.809 eV among these 3 methods, or 25% of their mean size.", "Of the easiest hop and exchange, the easiest hop is lower in PBEsol, r²SCAN+rVV10 and RPBE.", "They agree on the sign of each energy that more than one of them gives."], "rates_per_second": {"about": "At 25, 100, 250 and 400 °C, for crossing one copy of that saddle from the site that its barrier counts from, by transition-state theory with no tunnelling or recrossing. Every method takes PBEsol's prefactors, which treat the adatom alone, on a held slab, as a quantum harmonic oscillator. The prefactors haven't been checked against measurements, and an error of 0.1 eV in a barrier changes a rate 49-fold at 25 °C and 5.6-fold at 400 °C.", "hopping, in the easiest direction": {"prefactor": "2.7e12, 2.7e12, 2.7e12, 2.7e12 (from vibrations of 3.5, 6.3 and 8.2 THz at the site, and 7.8 and 8.6 THz across the saddle)", "PBEsol": "3.6e7, 3.4e8, 4.5e9, 1.9e10", "r²SCAN+rVV10": "5.1e7, 4.6e8, 5.5e9, 2.2e10", "RPBE": "7.8e7, 6.4e8, 7.0e9, 2.7e10", "fastest_over_slowest": "2.2, 1.9, 1.6, 1.4"}, "hopping, in any other direction": {"prefactor": "4.7e12, 4.6e12, 4.6e12, 4.6e12 (from vibrations of 3.5, 6.3 and 8.2 THz at the site, and 4.8 and 8.3 THz across the saddle)", "PBEsol": "9.9e-8, 8.8e-4, 2.8e1, 8.9e3", "r²SCAN+rVV10": "7.0e-8, 6.7e-4, 2.3e1, 7.6e3", "RPBE": "7.5e-6, 2.8e-2, 3.3e2, 6.0e4", "fastest_over_slowest": "1.1e2, 42, 14, 7.9"}, "exchange with a surface atom": {"prefactor": "2.7e12, 2.7e12, 2.7e12, 2.7e12 (assumed to be that for hopping in the easiest direction, so these rates may be tenfold off or more)", "PBEsol": "6.9e-10, 1.5e-5, 1.3e0, 7.4e2", "r²SCAN+rVV10": "7.1e-8, 6.1e-4, 1.9e1, 5.8e3", "RPBE": "7.9e-6, 2.6e-2, 2.7e2, 4.6e4", "fastest_over_slowest": "1.1e4, 1.7e3, 2.1e2, 63"}}, "routes_in_PBEsol": {"barrier for hopping, in the easiest direction": "The route runs along the close-packed rows. On the corrected potential the route has 1 move, of 2.7 Å, and advances by (-2.7, 0.0) Å.", "barrier for hopping, in any other direction": "The route runs across the close-packed rows. On the corrected potential the route has 1 move, of 3.8 Å, and advances by (0.0, -3.8) Å.", "barrier for exchange with a surface atom": "On the corrected potential the Ir atom that is pushed out ends 4.9 Å from where the adatom was, across the close-packed rows."}, "sites_and_saddles_in_PBEsol": {"lowest site": {"place": "a hollow of the trough", "nearest_neighbours_A": "1 Ir at 2.70, 1 Ir at 2.76, 3 Ir at 2.77", "height_over_the_clean_slab's_outermost_atom_A": 1.46, "most_displaced_atom_of_the_slab": "Ir, by 0.07 Å", "adatom's_Bader_charge_e": 1.4, "adatom's_Hirshfeld_moment_muB": 0.0, "change_in_the_work_function_eV": -0.47, "atoms_around_the_adatom_A": "Mg 0.00 0.00 0.00; Ir 0.00 0.00 -2.70; Ir -1.36 -1.93 -1.43; Ir 1.36 -1.93 -1.43; Ir -1.36 1.93 -1.43; Ir 1.36 1.93 -1.43; Ir 2.72 0.00 -2.62; Ir -2.72 0.00 -2.62"}, "saddle of the hop in the easiest direction": {"energy_over_the_lowest_site_eV": 0.288, "place": "a long bridge, in the trough", "nearest_neighbours_A": "2 Ir at 2.53, 2 Ir at 3.00", "height_over_the_clean_slab's_outermost_atom_A": 1.53, "most_displaced_atom_of_the_slab": "Ir, by 0.10 Å", "adatom's_Bader_charge_e": 1.38, "adatom's_Hirshfeld_moment_muB": 0.0, "change_in_the_work_function_eV": -0.54, "adatom's_rough_share_of_the_motion_along_the_path": 0.98, "atoms_around_the_adatom_A": "Mg 0.00 0.00 0.00; Ir 0.00 2.02 -1.52; Ir 0.00 -2.02 -1.52; Ir -1.35 0.00 -2.68; Ir 1.35 0.00 -2.68; Ir -2.70 1.93 -1.51; Ir -2.70 -1.93 -1.51; Ir 2.71 1.93 -1.51; Ir 2.71 -1.93 -1.51"}, "saddle of the hop in another direction": {"energy_over_the_lowest_site_eV": 1.164, "place": "a short bridge, on a row", "nearest_neighbours_A": "2 Ir at 2.57", "height_over_the_clean_slab's_outermost_atom_A": 2.19, "most_displaced_atom_of_the_slab": "Ir, by 0.07 Å", "adatom's_Bader_charge_e": 1.11, "adatom's_Hirshfeld_moment_muB": 0.0, "change_in_the_work_function_eV": -0.8, "adatom's_rough_share_of_the_motion_along_the_path": 0.99, "atoms_around_the_adatom_A": "Mg 0.00 0.00 0.00; Ir -1.41 0.00 -2.15; Ir 1.41 0.00 -2.15; Ir 0.00 1.89 -3.36; Ir 0.00 -1.90 -3.36; Ir 1.35 3.82 -2.18; Ir -1.35 3.82 -2.18; Ir 1.35 -3.83 -2.18; Ir -1.35 -3.83 -2.18; Ir 4.06 0.00 -2.19; Ir -4.07 0.00 -2.19"}, "saddle of the exchange": {"energy_over_the_lowest_site_eV": 1.277, "nearest_neighbours_A": "1 Ir at 2.62, 1 Ir at 2.68, 2 Ir at 2.75, 1 Ir at 3.07", "height_over_the_clean_slab's_outermost_atom_A": 1.02, "most_displaced_atom_of_the_slab": "Ir, by 1.56 Å, with its neighbours 1 Ir at 2.47, 1 Mg at 2.62, 2 Ir at 2.64, 1 Ir at 2.67 Å", "adatom's_Bader_charge_e": 1.46, "adatom's_Hirshfeld_moment_muB": 0.0, "change_in_the_work_function_eV": -0.25, "adatom's_rough_share_of_the_motion_along_the_path": 0.2, "atoms_around_the_adatom_A": "Mg 0.00 0.00 0.00; Ir -0.41 -2.58 -0.23; Ir 1.29 0.64 -2.26; Ir -1.46 0.63 -2.24; Ir -0.09 2.55 -1.02; Ir 2.61 -1.27 -0.99; Ir -2.67 -1.35 -0.97; Ir 2.61 2.55 -1.01; Ir -0.10 -1.27 -3.61; Ir -2.80 2.55 -1.01; Ir 1.24 -3.15 -2.20"}, "end of the exchange": {"nearest_neighbours_A": "2 Ir at 2.76, 1 Ir at 2.78, 1 Ir at 2.83, 1 Ir at 2.84, 1 Ir at 2.87, 1 Ir at 2.91, 1 Ir at 3.00", "height_over_the_clean_slab's_outermost_atom_A": 0.41, "most_displaced_atom_of_the_slab": "Ir, by 2.85 Å, with its neighbours 2 Ir at 2.49, 1 Ir at 2.54, 1 Ir at 2.76, 1 Mg at 2.76 Å", "place": "in the place of the atom that it pushed out", "adatom's_Bader_charge_e": 1.54, "adatom's_Hirshfeld_moment_muB": 0.0, "change_in_the_work_function_eV": -0.2, "atoms_around_the_adatom_A": "Mg 0.00 0.00 0.00; Ir -1.75 -1.96 0.87; Ir 2.73 -0.01 -0.42; Ir 1.28 1.88 -1.60; Ir 1.30 -1.92 -1.63; Ir -1.44 1.86 -1.59; Ir -2.85 -0.08 -0.35; Ir -1.43 -1.92 -1.65; Ir -0.09 -0.02 -2.99; Ir -0.08 -3.78 -0.37; Ir -0.09 3.79 -0.43; Ir 2.62 -0.02 -3.02; Ir -2.79 -0.02 -3.02"}}, "clean_surface": {"work_function_eV": {"PBEsol": 5.07, "r²SCAN+rVV10": 5.05, "RPBE": 4.83}, "top_layer's_d_band_centre_from_the_Fermi_level_eV": {"PBEsol": {"Ir": -2.09}}, "largest_Hirshfeld_moment_of_an_atom_muB": {"PBEsol": 0.0, "r²SCAN+rVV10": 0.41, "RPBE": 0.0}}, "free_atom": {"moment_muB": {"PBEsol": 0.0, "r²SCAN+rVV10": 0.0, "RPBE": 0.0}}, "notes_on_the_results": {"doubts": ["For the lowest site, saddle of the hop in the easiest direction, saddle of the hop in another direction, saddle of the exchange and clean slab, the program warned in r²SCAN+rVV10 that it couldn't confirm the electronic state as the lowest.", "The clean slab is magnetic in r²SCAN+rVV10 (up to 0.41 μB on an atom), but not in PBEsol and RPBE. That magnetism may be an error of the functional, which its values then carry."]}, "run_times": ["r²SCAN+rVV10 relaxation of a bulk metal in the DFT code (1 atoms): 12 s on 8 vCPUs (AMD EPYC).", "r²SCAN+rVV10 relaxation of a clean slab (84 atoms): 2,723 s on 16 vCPUs (AMD EPYC).", "PBEsol relaxation of a bulk metal in the DFT code (1 atoms): 8 s on 8 vCPUs (AMD EPYC).", "PBEsol relaxation of a clean slab, 2 runs (84 atoms): 101 to 340 s each on 16 vCPUs (AMD EPYC).", "search for sites and paths on the learned potential PET-MAD-S v1.6.0 (85 atoms): 176 s on 8 vCPUs (Intel Xeon).", "PBEsol single points that steer the search in the DFT code, 3 runs (85 atoms): 14 to 18 s each on one H100.", "search for sites and paths on the learned potential PET-OMAD-S v1.0.0, corrected to the DFT points so far, 2 runs (85 atoms): 147 to 255 s each on 8 vCPUs (AMD EPYC, Intel Xeon).", "PBEsol points that settle a minimum, and its search for lower states, in the DFT code, 2 runs (85 atoms): 48 to 70 s each on one H100.", "PBEsol points that settle a saddle, and its search for lower states, in the DFT code, 3 runs (85 atoms): 34 to 47 s each on one H100.", "PBEsol single point of a clean slab, with the search for lower states, in the DFT code (84 atoms): 331 s on 16 vCPUs (AMD EPYC).", "PBEsol states of a free atom in the DFT code (1 atoms): 6 s on 8 vCPUs (AMD EPYC).", "PBEsol single points for the adatom's vibrations in the DFT code, 3 runs (85 atoms): 22 to 25 s each on one H100.", "r²SCAN+rVV10 single point of a clean slab, with the search for lower states, in the DFT code (84 atoms): 2,561 s on 16 vCPUs (AMD EPYC).", "r²SCAN+rVV10 states of a free atom in the DFT code (1 atoms): 65 s on 8 vCPUs (AMD EPYC).", "r²SCAN+rVV10 points that settle a minimum, and its search for lower states, in the DFT code (85 atoms): 100 s on one H100.", "r²SCAN+rVV10 points that settle a saddle, and its search for lower states, in the DFT code, 3 runs (85 atoms): 109 to 168 s each on one H100.", "RPBE relaxation of a bulk metal in the DFT code (1 atoms): 9 s on 8 vCPUs (AMD EPYC).", "RPBE relaxation of a clean slab, 2 runs (84 atoms): 121 to 388 s each on 16 vCPUs (AMD EPYC).", "RPBE single point of a clean slab, with the search for lower states, in the DFT code (84 atoms): 353 s on 16 vCPUs (AMD EPYC).", "RPBE states of a free atom in the DFT code (1 atoms): 7 s on 8 vCPUs (AMD EPYC).", "RPBE points that settle a minimum, and its search for lower states, in the DFT code (85 atoms): 29 s on one H100.", "RPBE points that settle a saddle, and its search for lower states, in the DFT code, 3 runs (85 atoms): 36 to 47 s each on one H100."]}